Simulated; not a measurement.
{"material": "amorphous Hf₀.₅Y₀.₅O₁.₅N₀.₁₇ on 4H-SiC", "family": "amorphous insulators on GaN and silicon carbide", "design": {"channel": "4H-SiC", "host": "Y", "guest": "Hf", "share": 0.5, "nitrogen": 0.1}, "what": "one cell of amorphous Hf₀.₅Y₀.₅O₁.₅N₀.₁₇", "formula": "Hf18Y18N6O54", "method": "Quenched from the melt with the learned potential PET-MAD, which also gave the vibrations, and relaxed with its cell in r²SCAN (our DFT code). The gap with vibrations is from one snapshot, so its difference from the gap at rest is noisy. A gap is at Γ. It passes over one filled level for every 20 anions, and up to as many empty ones that are spread over fewer than ten atoms. The optical permittivity is from r²SCAN in VASP.", "check_against_measurements": {"summary": "Barriers for holes were compared with 18 photoemission values from three groups, mostly of simple oxides on GaN. A change of insulator within one group's values was 0.63 eV off, against 1.03 eV for predicting no change, but among the metal oxides alone it was hardly better than predicting no change. Barriers for electrons failed the same check (1.6 eV off, no better than no change), and oxynitrides, the interface's own dipole and the other properties are unchecked.", "properties": {"barrier for holes": {"bar": "missed, with an error in a change of 0.63 eV, where 0.5 was allowed and predicting no change gives 1.03", "least_change_taken_as_resolved": "0.65 eV"}}, "failed": {"barrier for electrons": "an error in a change of 1.63 eV, against a bar of 0.50 and 1.60 for predicting no change"}}, "known_limit": "Against 12 measured cases on GaN and SiC, ten of this method's conduction edges were within about 0.8 eV, as often high as low. MgO's was about 3 eV too low, and that of an oxide of Al and Ti 1.5 eV too high. So a change in the barrier for electrons between insulators was no better than predicting none.", "caveats": ["By our own rule, a cell is partly crystallised if its cations' strongest Bragg peak is over half a perfect crystal's. Glassy ones have 0.15 to 0.4 of it, and some lie between.", "The hybrid's gaps of these glasses can miss those of real films by about 2 eV either way. Silica's is 9.9 eV against a measured 8.9 (Afanas'ev and Stesmans, 2000), and MgO's barriers on GaN are 2.3 eV for holes and 0.1 for electrons, against a measured 1.2 and 2.8 (Supardan and colleagues, 2019)."], "quench_ps": 13.8, "partly_crystallised": false, "density_g_cm3": 6.858, "optical_permittivity_zz": 4.087, "gap_ev": {"r2scan": 3.634, "hse06": 4.489, "dielectric_dependent_pbe0": 5.18, "dielectric_dependent_pbe0_with_vibrations": 5.343}, "cations": {"Hf": {"anions_around": 5.833, "median_bond_angstrom": 2.099}, "Y": {"anions_around": 6.278, "median_bond_angstrom": 2.297}}, "largest_force_left_ev_angstrom": 0.036, "structure_from_learned_potential": {"lattice_angstrom": [[11.216, 0.0, 0.0], [0.0, 11.216, 0.0], [0.0, 0.0, 11.216]], "sites_fractional": [["Hf", 0.7918, 0.2687, 0.2347], ["O", 0.1413, 0.9438, 0.4447], ["N", 0.8206, 0.5572, 0.5682], ["Y", 0.4726, 0.3206, 0.4104], ["Hf", 0.081, 0.3054, 0.3623], ["Y", 0.8079, 0.8089, 0.1646], ["Y", 0.2831, 0.5277, 0.2672], ["Hf", 0.1018, 0.7998, 0.3275], ["O", 0.404, 0.9499, 0.4157], ["O", 0.7153, 0.791, 0.5236], ["O", 0.9998, 0.057, 0.9652], ["Y", 0.9254, 0.8808, 0.8805], ["O", 0.5674, 0.0088, 0.6424], ["O", 0.3182, 0.4647, 0.4952], ["O", 0.2384, 0.0523, 0.0464], ["Y", 0.5983, 0.5661, 0.2647], ["Y", 0.7623, 0.0987, 0.9314], ["O", 0.9229, 0.9946, 0.5802], ["Hf", 0.4854, 0.4791, 0.83], ["Y", 0.4704, 0.165, 0.724], ["O", 0.6393, 0.2377, 0.631], ["O", 0.1573, 0.2666, 0.9964], ["O", 0.1673, 0.378, 0.2193], ["O", 0.4678, 0.8896, 0.1225], ["Y", 0.7632, 0.5546, 0.9878], ["Hf", 0.001, 0.1562, 0.6497], ["O", 0.5336, 0.7471, 0.3755], ["O", 0.8928, 0.4938, 0.8377], ["Y", 0.0801, 0.8653, 0.6156], ["Hf", 0.4137, 0.0184, 0.9877], ["Hf", 0.1913, 0.6049, 0.5245], ["O", 0.6054, 0.4286, 0.9429], ["O", 0.0869, 0.0225, 0.741], ["O", 0.1004, 0.2615, 0.77], ["Hf", 0.9658, 0.5222, 0.2601], ["Hf", 0.8672, 0.0321, 0.4104], ["O", 0.2658, 0.7039, 0.3801], ["Hf", 0.9461, 0.5802, 0.6936], ["O", 0.6257, 0.6977, 0.8905], ["N", 0.8325, 0.6358, 0.2952], ["Hf", 0.054, 0.6837, 0.0445], ["O", 0.5789, 0.5022, 0.6938], ["O", 0.1104, 0.6391, 0.2129], ["O", 0.4193, 0.8454, 0.9011], ["O", 0.8851, 0.7167, 0.9974], ["Y", 0.7533, 0.3658, 0.5133], ["Y", 0.2601, 0.7262, 0.8427], ["O", 0.7001, 0.0181, 0.4549], ["O", 0.2245, 0.7297, 0.6549], ["N", 0.4459, 0.4129, 0.2331], ["O", 0.1091, 0.5018, 0.6597], ["O", 0.1453, 0.1453, 0.2829], ["Y", 0.2376, 0.3379, 0.6343], ["O", 0.4096, 0.6648, 0.1754], ["Y", 0.281, 0.2337, 0.1543], ["Hf", 0.857, 0.7066, 0.4575], ["O", 0.6531, 0.6865, 0.1172], ["N", 0.0394, 0.7091, 0.4858], ["O", 0.7658, 0.9583, 0.774], ["O", 0.7914, 0.9372, 0.0247], ["N", 0.9129, 0.3615, 0.3323], ["O", 0.3678, 0.1807, 0.3239], ["O", 0.7279, 0.2138, 0.077], ["O", 0.7197, 0.436, 0.1637], ["O", 0.1043, 0.4888, 0.4004], ["Y", 0.6049, 0.6272, 0.562], ["O", 0.8594, 0.1934, 0.5214], ["Hf", 0.5003, 0.7263, 0.0228], ["Hf", 0.7393, 0.0864, 0.6363], ["Hf", 0.5592, 0.8925, 0.4977], ["N", 0.1245, 0.2137, 0.517], ["Hf", 0.1557, 0.1213, 0.8889], ["O", 0.4436, 0.178, 0.0601], ["O", 0.0095, 0.8352, 0.1621], ["O", 0.6627, 0.2615, 0.3478], ["Y", 0.5912, 0.8658, 0.7879], ["O", 0.3834, 0.3446, 0.7753], ["O", 0.5063, 0.7834, 0.6306], ["Y", 0.0585, 0.412, 0.9219], ["O", 0.2278, 0.8893, 0.2327], ["O", 0.3624, 0.1895, 0.5609], ["O", 0.9611, 0.5063, 0.0782], ["O", 0.1495, 0.5798, 0.9309], ["O", 0.6029, 0.4764, 0.4391], ["O", 0.9554, 0.7525, 0.7302], ["Hf", 0.263, 0.0907, 0.432], ["O", 0.8953, 0.1124, 0.2527], ["O", 0.9023, 0.8683, 0.3539], ["Hf", 0.3877, 0.8217, 0.2777], ["O", 0.5652, 0.0559, 0.8853], ["O", 0.3253, 0.0798, 0.8341], ["Y", 0.0699, 0.0198, 0.1452], ["O", 0.8524, 0.1739, 0.7571], ["O", 0.1153, 0.815, 0.936], ["Y", 0.5631, 0.322, 0.0964], ["O", 0.3979, 0.6074, 0.9205]]}, "structure_after_r2scan": {"lattice_angstrom": [[10.931, 0.054, 0.212], [0.054, 11.223, -0.015], [0.212, -0.015, 11.376]], "sites_fractional": [["Hf", 0.7929, 0.256, 0.2342], ["O", 0.1054, 0.9552, 0.435], ["N", 0.8066, 0.5532, 0.5773], ["Y", 0.4711, 0.3201, 0.4038], ["Hf", 0.0816, 0.3105, 0.3669], ["Y", 0.8079, 0.8094, 0.1659], ["Y", 0.2864, 0.5287, 0.2666], ["Hf", 0.0952, 0.797, 0.322], ["O", 0.3994, 0.9525, 0.423], ["O", 0.7098, 0.7847, 0.5401], ["O", 0.9999, 0.0532, 0.9652], ["Y", 0.9312, 0.8762, 0.8844], ["O", 0.574, 0.012, 0.6461], ["O", 0.3114, 0.46, 0.4772], ["O", 0.24, 0.0542, 0.0476], ["Y", 0.6066, 0.5641, 0.2671], ["Y", 0.7677, 0.0962, 0.9302], ["O", 0.9228, 0.9966, 0.5926], ["Hf", 0.462, 0.4797, 0.8466], ["Y", 0.4722, 0.1662, 0.7232], ["O", 0.6445, 0.2437, 0.6322], ["O", 0.1527, 0.265, 0.9973], ["O", 0.1666, 0.3816, 0.2196], ["O", 0.4697, 0.8917, 0.1256], ["Y", 0.7666, 0.5556, 0.9847], ["Hf", 0.0084, 0.1565, 0.6541], ["O", 0.54, 0.7544, 0.38], ["O", 0.8929, 0.4914, 0.8356], ["Y", 0.0763, 0.8631, 0.6162], ["Hf", 0.4191, 0.0181, 0.9885], ["Hf", 0.1854, 0.6047, 0.5194], ["O", 0.6113, 0.431, 0.9244], ["O", 0.0968, 0.0215, 0.7394], ["O", 0.1084, 0.2594, 0.7697], ["Hf", 0.9647, 0.5153, 0.2487], ["Hf", 0.8957, 0.0237, 0.4165], ["O", 0.2624, 0.7068, 0.3784], ["Hf", 0.9403, 0.5795, 0.6933], ["O", 0.6307, 0.6961, 0.8909], ["N", 0.8292, 0.6292, 0.2955], ["Hf", 0.0669, 0.6793, 0.0356], ["O", 0.4524, 0.5706, 0.7074], ["O", 0.1141, 0.6382, 0.2053], ["O", 0.4262, 0.8429, 0.9051], ["O", 0.8946, 0.715, 0.9976], ["Y", 0.7571, 0.3625, 0.5055], ["Y", 0.2819, 0.7198, 0.8247], ["O", 0.7182, 0.0113, 0.4624], ["O", 0.2208, 0.7275, 0.6458], ["N", 0.4528, 0.4126, 0.2278], ["O", 0.1049, 0.4983, 0.6528], ["O", 0.14, 0.1501, 0.2843], ["Y", 0.2449, 0.3411, 0.6311], ["O", 0.4196, 0.6679, 0.1882], ["Y", 0.2796, 0.2349, 0.1512], ["Hf", 0.8487, 0.6969, 0.4585], ["O", 0.6589, 0.6828, 0.1163], ["N", 0.0316, 0.7107, 0.4877], ["O", 0.775, 0.959, 0.777], ["O", 0.7884, 0.9321, 0.0247], ["N", 0.9097, 0.3568, 0.3271], ["O", 0.365, 0.181, 0.3195], ["O", 0.7323, 0.2099, 0.0774], ["O", 0.7265, 0.4328, 0.1577], ["O", 0.0919, 0.4952, 0.3952], ["Y", 0.5845, 0.6269, 0.5739], ["O", 0.872, 0.1929, 0.5211], ["Hf", 0.5037, 0.7283, 0.0295], ["Hf", 0.7469, 0.0866, 0.6372], ["Hf", 0.5624, 0.8976, 0.5022], ["N", 0.1311, 0.2181, 0.5181], ["Hf", 0.1586, 0.1198, 0.8888], ["O", 0.449, 0.1801, 0.0566], ["O", 0.0137, 0.8348, 0.1566], ["O", 0.6631, 0.2586, 0.3521], ["Y", 0.5991, 0.8654, 0.7865], ["O", 0.3759, 0.3388, 0.7856], ["O", 0.4947, 0.7987, 0.6342], ["Y", 0.063, 0.4103, 0.9114], ["O", 0.2277, 0.896, 0.2421], ["O", 0.3707, 0.1923, 0.5578], ["O", 0.9699, 0.5058, 0.0689], ["O", 0.1572, 0.5758, 0.9109], ["O", 0.5952, 0.4784, 0.448], ["O", 0.9524, 0.7499, 0.7327], ["Hf", 0.2609, 0.0929, 0.4282], ["O", 0.894, 0.1005, 0.2547], ["O", 0.8953, 0.8574, 0.3528], ["Hf", 0.391, 0.8238, 0.2845], ["O", 0.5715, 0.0553, 0.8833], ["O", 0.3317, 0.0736, 0.8366], ["Y", 0.0686, 0.0211, 0.1463], ["O", 0.8548, 0.1788, 0.7585], ["O", 0.1302, 0.8089, 0.9262], ["Y", 0.5706, 0.3272, 0.0848], ["O", 0.3923, 0.603, 0.9553]]}, "run_times": ["r²SCAN and HSE06 on the channel's crystal in our DFT code (8 atoms): 8 s on 16 vCPUs (Intel Xeon).", "melt, quench and vibrations of the glass with PET-MAD, 6 runs (96 atoms): 2,187 to 2,296 s each on 4 vCPUs (AMD EPYC).", "r²SCAN relaxation of the glass in our DFT code, 6 runs (96 atoms): 299 to 790 s each on 16 vCPUs (AMD EPYC).", "levels of the glass in our DFT code, once with HSE06 and twice with dielectric-dependent PBE0, 6 runs (96 atoms): 404 to 632 s each on 16 vCPUs (AMD EPYC, Intel Xeon).", "melt and quench of the insulator on the channel with PET-MAD, 10 runs (270 atoms): 1,047 to 4,029 s each on 16 vCPUs (AMD EPYC).", "r²SCAN relaxation of the stack in our DFT code, 10 runs (366 atoms): 228 to 447 s each on 16 vCPUs (AMD EPYC, Intel Xeon)."]}